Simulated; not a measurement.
{"formula": "Mg4GaBi2", "space_group": "P1", "property": "plasma frequency and Fermi velocity", "method": {"name": "r²SCAN", "program": "The DFT code and BoltzTraP2 26.3.1", "known_error": "In our tests on 28 metals, its plasma frequencies missed the measured ones by 13% in the median and were mostly too high, most of all in the magnets Fe and FeSn, at 1.7 and 2.6 times the measured."}, "notes": ["BoltzTraP2 interpolated the bands from 6763 irreducible k-points. The sums over the Fermi surface are at 300 K, without spin–orbit coupling. The plasma frequency is Drude's, unscreened. All electrons are taken to have one mean free path λ, which isn't calculated. Correlations that make electrons heavier are left out."], "values": {"plasma_frequency_eV": 2.01, "rms_fermi_velocity_1e5_m_per_s": 4.82, "resistivity_times_mean_free_path_1e-16_ohm_m2": 65.5, "lowest_plasma_frequency_eV": 1.32, "highest_plasma_frequency_eV": 2.75, "resistivity_times_mean_free_path_along_best_axis_1e-16_ohm_m2": 40.2, "resistivity_times_mean_free_path_along_worst_axis_1e-16_ohm_m2": 116}, "structure": {"cell": {"a": 6.565, "b": 7.532, "c": 8, "alpha": 110.78, "beta": 97.96, "gamma": 105.23}, "sites": [["Mg", "1a", 0, 0, 0], ["Mg", "1a", 0.0011, 0.2816, 0.3892], ["Mg", "1a", 0.0615, 0.7785, 0.3481], ["Mg", "1a", 0.2486, 0.6823, 0.9789], ["Mg", "1a", 0.4334, 0.5138, 0.2515], ["Mg", "1a", 0.5597, 0.1109, 0.9736], ["Mg", "1a", 0.6834, 0.5343, 0.9157], ["Mg", "1a", 0.7563, -0.0015, 0.5792], ["Ga", "1a", 0.7072, 0.8752, 0.2047], ["Ga", "1a", 0.9725, 0.3894, 0.0762], ["Bi", "1a", 0.2144, 0.2484, 0.7983], ["Bi", "1a", 0.4115, 0.7125, 0.6472], ["Bi", "1a", 0.4098, 0.1062, 0.3078], ["Bi", "1a", 0.8856, 0.6341, 0.6302]], "relaxed_in": "r²SCAN", "starting_structure": "a calculated one from the Alexandria database"}, "ground_state": {"method": "r²SCAN", "program": "dft", "energy_above_hull_meV_per_atom": 144, "magnetic_order": "none"}, "notes_on_the_results": {"notes": ["The plasma frequency is 2.75 eV at 4° from a, 1.68 at 9° from the normal to the ab plane and 1.32 at 15° from the normal to the ac plane, with a root mean square of 2.01. On their own k-mesh, these sums have 0.16 states per eV and atom at the Fermi level.", "The resistivity times λ is 40.2 × 10⁻¹⁶ Ω m² at 5° from a, 81.0 at 2° from the normal to the ab plane and 116 at 11° from b, with a harmonic mean of 65.5."]}, "run_times": {"this_property": ["r²SCAN single point with band energies, 13 runs (14 atoms, 144 k-points): from 32 s (bands at 122 k-points) to 2.0 min (bands at 1,690 k-points) on 16 vCPUs (AMD EPYC), summing to 18 min.", "BoltzTraP2, band interpolation and Boltzmann transport, 4 runs (14 atoms, 5 bands): from 3 s (122 irreducible k-points) to 33 s (2,551 irreducible k-points) on 4 vCPUs (AMD EPYC), summing to 44 s.", "BoltzTraP2, band interpolation and Boltzmann transport (14 atoms, 5 bands, 6,763 irreducible k-points): 2.0 min on 32 vCPUs (AMD EPYC).", "Together these used 5.9 vCPU-hours."]}}